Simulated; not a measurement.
{"formula": "LaGa", "space_group": "Cmcm", "property": "Raman spectrum", "method": {"name": "harmonic modes at Γ, from force constants by displacements in r²SCAN", "program": "The DFT code, with our own scripts for the modes and their symmetries", "known_error": "In our tests on 8 metals, half of 23 measured Raman lines were met within 2.1%, but three were 13 to 15% off."}, "notes": ["The lines' areas aren't calculated.", "Scattering by magnons is left out.", "The k-points can move a metal's low modes far: in our tests a denser mesh raised one by half in one metal, and made a large imaginary one real in another.", "Wavevectors q are in the reciprocal axes of the conventional cell."], "caution": "Some of these results are doubtful; see the notes after them.", "structure": {"cell": {"a": 4.599, "b": 11.481, "c": 4.249}, "sites": [["La", "4c", 0, 0.1389, 0.25], ["Ga", "4c", 0, 0.4328, 0.25]], "relaxed_in": "r²SCAN", "starting_structure": "a calculated one from the Materials Project"}, "values": {"lines_allowed_by_symmetry": 6, "strongest_line_cm-1": null, "strongest_line_percent_of_area": null, "strongest_line_efficiency_1e-9_per_cm_per_sr": null, "total_efficiency_1e-9_per_cm_per_sr": null, "lines": [{"frequency_cm-1": 66, "symmetry": "B3g", "kinetic_energy_and_motion": "La 93%"}, {"frequency_cm-1": 83, "symmetry": "B1g", "kinetic_energy_and_motion": "La 65%, Ga 35%"}, {"frequency_cm-1": 90, "symmetry": "Ag", "kinetic_energy_and_motion": "La 97%"}, {"frequency_cm-1": 120, "symmetry": "B1g", "kinetic_energy_and_motion": "Ga 65%, La 35%"}, {"frequency_cm-1": 171, "symmetry": "Ag", "kinetic_energy_and_motion": "Ga 97%"}, {"frequency_cm-1": 189, "symmetry": "B3g", "kinetic_energy_and_motion": "Ga 93%"}], "optical_modes_by_where_symmetry_allows_them": {"Raman": "2Ag + 2B1g + 2B3g", "infrared": "B1u + B2u + B3u"}}, "ground_state": {"method": "r²SCAN", "program": "dft", "energy_above_hull_meV_per_atom": 0, "magnetic_order": "ferromagnetic", "kind_of_order_is_decided_in_this_method": false}, "notes_on_the_results": {"notes": ["In r²SCAN the crystal has no gap, so any laser would be in resonance.", "Its harmonic spectrum, by frozen waves, has a mode of 144i cm⁻¹ at q = (1/2, 0, 0). Harmonic force constants are symmetric, but those from this crystal's frozen waves depart from that by up to 0.9 eV/Å², where under 0.01 is usual. So the waves' forces are unsound, perhaps because the electrons didn't keep one state as the atoms moved, and they don't show whether the crystal would distort. The same may have spoilt the numbers here. r²SCAN can invent an imaginary mode in a magnetic metal: in our test it gave a stable ferromagnet (hcp Co) a large one, in two programs.", "The remaining notes are on the crystal's structure and ground state.", "Learned potentials relaxed some other structures of this formula and put them higher, and DFT didn't calculate them, so one may still be lower.", "DFT often gives a metal weak moments that the real one lacks, so this one's may not be real."]}, "run_times": {"this_property": ["r²SCAN finite-difference Γ-point phonons with their ground state (4 atoms, 1,760 k-points, spin-polarised): 4.8 min on 16 vCPUs (AMD EPYC)."]}}